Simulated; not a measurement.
{"formula": "BaNpMoO6", "space_group": "C2", "property": "relaxed structure and formation energy", "method": {"name": "r²SCAN+U (U = 1 eV on Np and 2.7 eV on Mo)", "program": "dft", "known_error": "On 18 oxides and halides of Np and Pu in our tests, each left out of the fit of its elements' energies, it missed measured formation enthalpies by 0.04 eV per atom on average, but, partly against estimated enthalpies, it put some halides 0.05 to 0.27 too low."}, "notes": ["A learned potential took the relaxation's first steps, and DFT finished it. No distortion of lower symmetry was looked for, except any that an order of spins or orbitals brings, so the crystal may be unstable against one.", "The values with spin–orbit coupling rest on a further run, with no atom moved and the spins started along c. All the others leave it out.", "The hull is built from a list of measured and predicted phases of these elements, in the same method. Most of those were relaxed by a learned potential and then loosely by DFT, which in a few left the potential's cell as it was.", "The energies of the metals with a U, and of O₂, F₂ and Cl₂, each have a shift that is fitted to measured formation enthalpies.", "A label such as O1 counts that element's sites, in the structure's order.", "The formation energy is relative to bcc Ba, Np's fitted energy, Mo's fitted energy and O₂'s fitted energy.", "Our list of phases has no other structure of this formula, so none was compared.", "The moments on neptunium are the spins alone, without the orbital moment, which opposes the spin and is usually as large or larger. The real moments on neptunium, and their order, may be quite different, or they may vanish.", "Neptunium has no stable isotope, so this crystal is radioactive.", "The formation energy isn't corrected for spin–orbit coupling.", "The gap in r²SCAN+U may be too narrow, but a U on Mo or W can also open a gap in a crystal that is really a metal.", "r²SCAN+U can choose the wrong magnetic order, or give one to a crystal that really has none."], "caution": "Some of these results are doubtful; see the notes after them.", "values": {"formation_energy_eV_per_atom": -2.772, "energy_above_hull_meV_per_atom": 227, "band_gap_eV": 1.17, "gap_is_direct": false, "least_direct_gap_eV": 1.21, "density_g_per_cm3": 6.25, "volume_Å3_per_atom": 16.71, "magnetic_order": "ferromagnetic", "kind_of_order_is_decided_in_this_method": false, "net_moment_μB_per_formula_unit": 3.0, "band_gap_with_spin_orbit_eV": 1.11, "dimensions_of_bonding": 3, "is_polar": true, "nearest_neighbours_Å": {"Mo–O": 1.94, "Np–O": 2.04, "Ba–O": 2.7}, "neighbours": {"Ba": "6 O (2 at 2.70 and 4 at 2.71 Å) [BaO₆ octahedron, angles 82 to 100°]", "Np": "6 O (4 at 2.04 and 2 at 2.17 Å) [NpO₆ octahedron, angles 77 to 96°]", "Mo": "6 O (2 at 1.94 and 4 at 2.09 Å) [MoO₆ octahedron, angles 76 to 103°]", "O1": "1 Np at 2.04 Å, 1 Mo at 2.09 Å and 1 Ba at 2.70 Å", "O2": "1 Mo at 1.94 Å, 1 Np at 2.17 Å and 1 Ba at 2.71 Å", "O3": "1 Np at 2.04 Å, 1 Mo at 2.09 Å and 1 Ba at 2.71 Å"}, "shortest_distances_of_other_pairs_Å": {"Np–Mo": 3.17}, "lowest_mixture_of_other_formulas": [{"formula": "BaMoO4", "space_group": "I4_1/a", "share_of_atoms": 0.667, "formation_energy_eV_per_atom": -2.666, "structure_is_from": "the Materials Project"}, {"formula": "NpO2", "space_group": "Fm-3m", "share_of_atoms": 0.333, "formation_energy_eV_per_atom": -3.662, "structure_is_from": "the Materials Project"}], "energy_above_that_mixture_meV_per_atom": 227}, "structure": {"cell": {"a": 5.629, "b": 9.367, "c": 5.706, "beta": 91.62}, "sites": [["Ba", "2a", 0, 0, 0], ["Np", "2b", 0, 0.3319, 0.5], ["Mo", "2b", 0, 0.6768, 0.5], ["O", "4c", 0.1296, 0.5008, 0.6889], ["O", "4c", 0.1813, 0.8052, 0.7022], ["O", "4c", 0.1899, 0.1851, 0.692]], "relaxed_in": "r²SCAN+U (U = 1 eV on Np and 2.7 eV on Mo)", "before_relaxation": {"source": "a calculated one from the Alexandria database", "space_group": "C2", "cell": {"a": 5.678, "b": 9.506, "c": 5.766, "beta": 91.23}, "sites": [["Ba", "2a", 0, 0, 0], ["Np", "2b", 0, 0.3328, 0.5], ["Mo", "2b", 0, 0.6753, 0.5], ["O", "4c", 0.128, 0.4999, 0.6898], ["O", "4c", 0.1852, 0.8081, 0.7009], ["O", "4c", 0.1857, 0.1869, 0.6915]]}}, "notes_on_the_results": {"notes": ["Through its 6 O, Ba shares corners with 6 Np and 6 Mo. Through its 6 O, Np shares edges with 3 Mo, and corners with 6 Ba. Through its 6 O, Mo shares edges with 3 Np, and corners with 6 Ba.", "The magnetic order is undecided, since the lowest states are too close to rank with confidence.", "Occupations of the f and d shells' natural orbitals, out of 1 for each spin, with U = 2.7 eV on Mo and 1 eV on Np: Np, majority 1.00, 0.47, 0.42, 0.37, 0.15, 0.13 × 2 and minority 0.28, 0.25, 0.16, 0.12, 0.10, 0.09, 0.01; Mo, majority 0.93, 0.90, 0.38, 0.34, 0.31 and minority 0.34, 0.32, 0.24, 0.17, 0.16. These 5f orbitals are found without spin–orbit coupling, which would mix them, so the real states are combinations of them.", "The electrons with a U may settle in several states, and this is the lowest that a search found in this cell.", "The band gap is indirect, from the zone-boundary point k = (0, 0, 0.5) to a point near k = (0.17, 1, 0.27). Both edges of the gap belong to the majority spin. The least direct gap within one spin lies at the zone-boundary point k = (0, 0, 0.5). Here k is in the reciprocal axes of the conventional cell."]}, "run_times": {"relaxation_and_ground_state": ["The learned potential PET-OMat, first guess at the structure, which DFT may not use (9 atoms): 9 s on 4 vCPUs (AMD EPYC).", "r²SCAN+U single point, 18 runs: from 15 s (9 atoms, 45 k-points, light settings) to 67 s (9 atoms, 60 k-points, spin-polarised) on 4 vCPUs (Intel Xeon), summing to 12 min.", "r²SCAN+U single point, 7 runs (spin-polarised): from 9 s (18 atoms, 32 k-points, light settings) to 7.1 min (36 atoms, 96 k-points) on 16 vCPUs, summing to 12 min.", "r²SCAN+U search for the lowest filling of the orbitals, 2 runs (9 atoms, 3×3×3 k-mesh, spin-polarised, light settings): 21 to 79 s each on 4 vCPUs (Intel Xeon).", "r²SCAN+U relaxation, 6 runs: from 42 s (9 atoms, 256 k-points, 4 steps) to 11 min (36 atoms, 20 k-points, spin-polarised, 11 steps) on 16 vCPUs (Intel Xeon), summing to 21 min.", "r²SCAN+U relaxation (9 atoms, 60 k-points, 15 steps): 4.2 min on 4 vCPUs (Intel Xeon).", "r²SCAN+U single point with band energies, 2 runs (9 atoms, 384 k-points, spin-polarised): 40 s (bands at 26 k-points) and 54 s (bands at 136 k-points) on 16 vCPUs (Intel Xeon).", "r²SCAN+U single point with band energies (9 atoms, 45 k-points, bands at 19 k-points, spin-polarised): 38 s on 4 vCPUs (Intel Xeon).", "r²SCAN+U+SOC single point with band energies (9 atoms, 45 k-points, bands at 19 k-points): 68 s on 16 vCPUs (Intel Xeon).", "Together these used 11 vCPU-hours."]}}